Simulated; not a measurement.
{"formula": "C10H6N4O4S2", "space_group": "P2_1/c", "property": "electric field gradients and quadrupole couplings", "method": {"name": "r²SCAN+rVV10", "program": "dft", "known_error": "In our tests on 74 crystals, 83 quadrupole couplings of various elements lay typically 10% from the measured ones, and within 25% four times in five, though small ones can be far off."}, "notes": ["The gradients are for atoms at rest. Vzz is the tensor's principal value of largest size. A coupling is the size of eQVzz/h, for the isotope's tabulated quadrupole moment Q (Stone, IAEA, INDC(NDS)-0833, 2021). A site's number counts its element's sites in the structure's order.", "Our tests had no ²H, and no ¹⁴N in a molecule. Where water or a CH₃, NH₃ or NH₄ group turns, a measured coupling is an average, and can be far smaller."], "caution": "Some of these results are doubtful; see the notes after them.", "values": {"sites": {"C1": {"Vzz_1e21_V_per_m2": 2.6, "asymmetry": 0.4}, "C2": {"Vzz_1e21_V_per_m2": -2.18, "asymmetry": 0.89}, "C3": {"Vzz_1e21_V_per_m2": 3.95, "asymmetry": 0.23}, "C4": {"Vzz_1e21_V_per_m2": -2.71, "asymmetry": 0.89}, "C5": {"Vzz_1e21_V_per_m2": 3.38, "asymmetry": 0.63}, "H1": {"Vzz_1e21_V_per_m2": 2.87, "asymmetry": 0.03, "isotope": "2H", "quadrupole_coupling_size_MHz": 0.198, "highest_NQR_line_MHz": 0.15}, "H2": {"Vzz_1e21_V_per_m2": 2.76, "asymmetry": 0.06, "isotope": "2H", "quadrupole_coupling_size_MHz": 0.191, "highest_NQR_line_MHz": 0.146}, "H3": {"Vzz_1e21_V_per_m2": 2.73, "asymmetry": 0.05, "isotope": "2H", "quadrupole_coupling_size_MHz": 0.188, "highest_NQR_line_MHz": 0.144}, "O1": {"Vzz_1e21_V_per_m2": -21.9, "asymmetry": 0.71, "isotope": "17O", "quadrupole_coupling_size_MHz": 13.6, "highest_NQR_line_MHz": 3.77}, "O2": {"Vzz_1e21_V_per_m2": -21.9, "asymmetry": 0.72, "isotope": "17O", "quadrupole_coupling_size_MHz": 13.5, "highest_NQR_line_MHz": 3.75}, "N1": {"Vzz_1e21_V_per_m2": -9.02, "asymmetry": 0.05, "Vzz_axis": "at 58° to its shortest bond (to C)", "isotope": "14N", "quadrupole_coupling_size_MHz": 4.46, "highest_NQR_line_MHz": 3.39}, "N2": {"Vzz_1e21_V_per_m2": -2.25, "asymmetry": 0.3, "Vzz_axis": "at 61° to its shortest bond (to O)", "isotope": "14N", "quadrupole_coupling_size_MHz": 1.11, "highest_NQR_line_MHz": 0.918}, "S": {"Vzz_1e21_V_per_m2": -23.0, "asymmetry": 0.91, "isotope": "33S", "quadrupole_coupling_size_MHz": 38.6, "highest_NQR_line_MHz": 21.8}}}, "structure": {"cell": {"a": 5.117, "b": 6.039, "c": 18.602, "beta": 105.33}, "sites": [["C", "4e", 0.04, 0.1553, 0.3602], ["C", "4e", 0.0476, 0.7372, 0.0794], ["C", "4e", 0.0748, 0.0372, 0.673], ["C", "4e", 0.2738, 0.1366, 0.6453], ["C", "4e", 0.3533, 0.0428, 0.5862], ["H", "4e", 0.0145, 0.1094, 0.7192], ["H", "4e", 0.1937, 0.2418, 0.3408], ["H", "4e", 0.5081, 0.12, 0.5645], ["O", "4e", 0.3075, 0.0712, 0.2261], ["O", "4e", 0.4126, 0.5847, 0.3432], ["N", "4e", 0.2405, 0.6426, 0.0533], ["N", "4e", 0.3977, 0.1606, 0.1783], ["S", "4e", 0.1155, 0.0235, 0.9627]], "relaxed_in": "r²SCAN+rVV10", "starting_structure": "a measured one from the Crystallography Open Database"}, "ground_state": {"method": "r²SCAN+rVV10", "program": "dft", "energy_above_hull_meV_per_atom": 475, "magnetic_order": "none"}, "notes_on_the_results": {"notes": ["By Löwdin's projections, N1's p orbital along the axis of Vzz holds 1.60 electrons, and the two across it 1.16 each on average; N2's p orbital along the axis of Vzz holds 1.13 electrons, and the two across it 1.06 each on average. These counts move charge from anions to cations, so they compare only between sites with like neighbours, and to about 0.03 electron. In our tests such counts followed large changes of a gradient, but not always those of about 10%.", "Where the asymmetry is near 1, Vzz's sign and axis say little.", "The remaining notes are on the crystal's structure and ground state.", "Its volume ends 7% smaller than in the measured structure from which it began. The calculation leaves out thermal and zero-point expansion.", "In our tests on crystals of molecules, so narrow a gap in r²SCAN+rVV10 was typically 25 to 40% narrower than HSE06's, which may itself be too narrow."]}, "run_times": {"this_property": ["r²SCAN+rVV10 single point with electric field gradients (52 atoms, 72 k-points): 19 s on 16 vCPUs (Intel Xeon).", "r²SCAN+rVV10 single point (52 atoms, 72 k-points): 19 s on 16 vCPUs (AMD EPYC).", "Together these used 10 vCPU-minutes."]}}